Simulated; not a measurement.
{"formula": "P3Te2O12", "space_group": "R-3", "property": "magnetic ground state among collinear orders", "method": {"name": "r²SCAN", "program": "dft", "known_error": "On insulators without a U in our tests, it told rightly whether a magnet has a net moment or is an antiferromagnet in 124 of 135, missed measured ordered moments by 0.4 μB on average, and gave an order to 9 of 22 that really have none. Its competing phases and elements may have used any of our builds. Put on one zero, their energies agreed within 0.13 meV per atom in nine of ten, but about one magnetic run in fifty ended in another state."}, "notes": ["The moments are spins alone, and a site's is that within a sphere whose radius is about 0.4 of its atom's shortest bond.", "A label such as Te1 counts that element's sites, in the structure's order.", "The values leave out spin–orbit coupling."], "caution": "Some of these results are doubtful; see the notes after them.", "values": {"magnetic_order": "antiferromagnetic", "kind_of_order_is_decided_in_this_method": true, "net_moment_μB_per_formula_unit": 0.0, "site_moments_μB": {"Te1": [0.14, -0.14], "O1": [0.02, -0.02], "O2": [0.01, -0.01], "O3": [0.1, -0.1], "O4": [0.07, -0.07]}, "list_of_orders": [{"order": "the ground state's order (spins opposed in none of the O3–O3 pairs at 3.14 Å and all at 4.97 Å)", "energy_meV_per_magnetic_atom": -0.2}, {"order": "parallel spins", "energy_meV_per_magnetic_atom": 0}, {"order": "spins opposed in 1/3 of the O3–O3 pairs at 3.14 Å and none at 4.97 Å", "energy_meV_per_magnetic_atom": 0.1}, {"order": "spins opposed in 1/3 of the O3–O3 pairs at 3.14 Å and all at 4.97 Å", "energy_meV_per_magnetic_atom": 0.2}]}, "structure": {"cell": {"a": 8.611, "c": 21.924}, "sites": [["P", "18f", 0.0021, 0.3023, 0.2536], ["Te", "6c", 0, 0, 0.1579], ["Te", "6c", 0, 0, 0.3623], ["O", "18f", 0.0185, 0.7596, 0.6814], ["O", "18f", 0.0341, 0.1945, 0.5799], ["O", "18f", 0.0772, 0.2285, 0.8938], ["O", "18f", 0.0856, 0.2134, 0.2126]], "relaxed_in": "r²SCAN", "starting_structure": "a calculated one from the Alexandria database"}, "ground_state": {"method": "r²SCAN", "program": "dft", "energy_above_hull_meV_per_atom": 57}, "notes_on_the_results": {"notes": ["By their coarse meshes of k-points, the list's energies can be several meV off.", "The crystal's relaxation moved far from the starting structure.", "Spins are parallel out to 4.92 Å, and opposed in all of the O3–O3 pairs at 4.97 Å and in none of the Te1–Te1 pairs at 4.99 Å. Each spin is spread over several atoms or lies between them. The spin density's absolute value adds up to 1.11 μB per formula unit, and the moments within atomic spheres, without their signs, to 0.75. The state that counts as parallel spins has a net moment of 1.00 μB per formula unit.", "This is the lowest state found from 13 collinear starts. The list's distances and energies, per magnetic atom, are from rougher runs with fewer k-points, on the structure relaxed from parallel spins. With the full k-points, and relaxed only where that promised a gain, this state lies 0.2 meV per magnetic atom below parallel spins. Relaxing this order promised next to no gain, so its structure is the one to which the parallel start relaxed. The list leaves out the starts that lost their opposed spins, or that were compared only on other k-points, and some higher states. The atoms that count as magnetic here are half of the Te and half of the O.", "Where a spin is spread over several atoms, as here, the gap in r²SCAN was typically about half of HSE06's in our tests.", "By the formula's charges, its Te has a partly filled s shell, so in the real crystal those ions may split into two valences, and have no moments. In our tests the lowest forms of BaBiO₃, SrBiO₃ and BiO₂ had two Bi sites and no moments."]}}